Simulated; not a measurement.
{"material": "amorphous Hf₈₁Al₁₉ oxide", "family": "amorphous high-κ oxides", "design": {"base": "Hf", "second": "Al", "second_percent": 19, "third": null, "third_percent": 0, "fourth": null, "fourth_percent": 0, "nitrogen": 0}, "nominal_atomic_percent": {"Al": 6.54, "Hf": 27.88, "O": 65.58}, "method": "One cell of this glass, which learned potentials quenched from the melt and DFT then relaxed. One cell's values scatter about the glass's. Springs kept the hot anions from pairing. So fast a quench leaves more disorder than a real glass has, and the composition may really crystallise or unmix. VASP then calculated the cells in r²SCAN+rVV10 at one k-point, without spin. A cell counts as relaxed if no force is over 0.15 eV/Å. A learned potential proposes how the ions follow a strain or a field, and directions in which it slides are pinned. That can leave one cell's modulus a fifth too high. The moduli are Voigt's averages, an upper bound. Neighbours are counted within 1.32 times the cation's usual distance to its three nearest anions, and their means are over the cations. The mean bond length averages each kind of bond's median. The formation energy is from the elements' crystals and molecules, whose runs had their own cutoff and k-meshes, with no correction. The electrons' responses are plain r²SCAN's. The spectrum is of independent electrons on a finer mesh, with the empty bands raised by HSE06's shift. Tauc's line is fitted where α is 30,000 to 200,000 per cm, and no gap is given where it ends well below the cells' lowest transitions. The index is at 633 nm, from ε∞ in a finite field, with that spectrum's dispersion.", "check_against_measurements": {"summary": "Against measurements on dense films and bulk glasses of oxides and oxynitrides, this method's mean error, and its root-mean-square error in a change, were: density 1% low and 5% (45 cases); Young's modulus 18% low and 21% (29 cases); index 1% high and 3% (34 cases); dielectric constant κ 3% low and 37% (76 cases); Tauc gap 13% low and 23% (31 cases, and 1 with no value). Over amorphous materials of all sorts, they were 1% high and 2% for 50 bond lengths, and 1% high and 13% for 53 coordination numbers. No formation energy or thermal conductivity was compared.", "properties": {"density": {"bar": "met", "least_change_taken_as_resolved": "12%"}, "Young's modulus": {"bar": "missed, with an error in a change of 21% (23% among films), against a bar of 11% and 64% for predicting no change", "least_change_taken_as_resolved": "26%"}, "refractive index": {"bar": "missed, with an error in a change of 4.1% among films, against a bar of 3.5% and 19% for predicting no change", "least_change_taken_as_resolved": "7%"}, "dielectric constant κ": {"bar": "missed, with an error in a change of 37% (45% among films), against a bar of 15% and 90% for predicting no change", "least_change_taken_as_resolved": "57%"}, "Tauc gap": {"bar": "missed, with an error in a change of 23%, against a bar of 9% and 39% for predicting no change", "least_change_taken_as_resolved": "26%"}, "mean bond length": {"bar": "missed, with an error in a change of 2.7% among films, against a bar of 2% and 22% for predicting no change", "least_change_taken_as_resolved": "4%"}, "mean coordination number": {"bar": "missed, with an error in a change of 13% (15% among films), against a bar of 10% and 69% for predicting no change", "least_change_taken_as_resolved": "17%"}}}, "atoms_in_the_cell": {"Al": 6, "Hf": 28, "O": 65}, "density_g_per_cm3": 8.902, "youngs_modulus_gpa": 170.778, "mean_coordination": 6.235, "mean_bond_length_angstrom": 2.072, "formation_energy_ev_per_atom": -3.662, "static_dielectric_constant": 18.908, "refractive_index": 2.067, "tauc_gap_ev": 5.409, "bulk_modulus_gpa": 168.29, "shear_modulus_gpa": 64.16, "electronic_dielectric_constant": 4.154, "hse06_gap_between_levels_at_gamma_ev": 5.367, "failures": [], "structure_from_the_learned_potential": {"cubic_cell_side_angstrom": 10.529, "positions_angstrom": {"Al": [[4.438, 0.288, 1.022], [7.36, 9.15, 0.442], [4.916, 6.21, 5.827], [1.862, 1.493, 2.91], [7.905, 9.532, 7.086], [2.042, 1.07, 5.957]], "Hf": [[6.062, 3.64, 6.115], [4.518, 0.909, 4.009], [6.592, 8.526, 3.883], [3.351, 3.603, 8.046], [0.873, 4.122, 6.073], [8.765, 4.172, 7.553], [2.327, 4.567, 2.591], [0.851, 9.011, 7.825], [4.579, 9.035, 6.451], [5.865, 1.101, 8.981], [9.185, 7.317, 2.347], [4.668, 3.193, 0.779], [3.538, 8.599, 9.376], [0.009, 9.583, 4.387], [1.422, 5.602, 9.502], [5.552, 6.042, 9.237], [1.704, 6.997, 4.754], [3.505, 8.436, 2.68], [9.566, 1.188, 8.136], [8.769, 6.655, 5.501], [7.381, 1.4, 1.742], [9.302, 3.694, 3.001], [0.816, 2.68, 0.504], [6.101, 5.412, 2.745], [7.665, 1.064, 5.038], [8.955, 7.112, 9.125], [10.511, 9.937, 0.412], [8.052, 4.19, 0.119]], "O": [[4.977, 7.577, 8.12], [4.883, 5.053, 7.228], [0.13, 1.224, 9.775], [1.957, 4.949, 4.59], [8.473, 2.813, 9.011], [2.723, 2.77, 1.392], [8.547, 10.51, 0.769], [4.846, 10.064, 8.347], [0.408, 8.237, 5.933], [9.6, 7.883, 0.382], [9.264, 2.789, 1.033], [3.515, 7.222, 5.62], [4.439, 4.329, 9.648], [9.024, 5.357, 1.68], [2.361, 2.715, 6.51], [2.078, 5.121, 7.516], [5.903, 2.133, 4.818], [1.826, 3.468, 9.386], [7.418, 5.361, 8.824], [1.908, 8.842, 3.97], [1.258, 4.941, 0.901], [7.441, 8.308, 1.99], [9.101, 0.056, 6.149], [0.905, 0.856, 1.538], [2.459, 6.684, 2.794], [6.582, 2.572, 0.08], [3.269, 0.117, 2.45], [6.152, 10.48, 0.396], [7.214, 3.617, 2.439], [7.129, 7.843, 9.805], [6.05, 7.542, 5.644], [4.302, 4.57, 2.224], [10.29, 6.65, 3.987], [6.763, 0.074, 3.36], [4.077, 9.027, 0.783], [8.613, 8.599, 4.471], [3.624, 0.293, 5.821], [0.938, 0.407, 7.182], [1.67, 9.318, 9.834], [0.741, 3.13, 2.739], [5.153, 2.49, 7.638], [3.153, 6.677, 9.828], [6.3, 5.356, 0.639], [7.786, 2.574, 6.454], [6.55, 9.972, 5.961], [4.159, 1.443, 10.193], [7.512, 5.12, 6.207], [7.639, 6.403, 3.731], [8.388, 7.83, 7.214], [5.197, 7.262, 2.84], [3.097, 2.267, 3.948], [7.591, 0.297, 8.29], [5.33, 4.925, 4.659], [4.663, 9.301, 4.179], [9.747, 4.044, 4.851], [10.322, 2.874, 7.233], [9.678, 9.563, 8.824], [10.054, 5.618, 6.771], [0.463, 7.187, 8.693], [9.716, 5.131, 9.5], [5.257, 1.627, 2.079], [2.785, 8.806, 7.481], [10.321, 9.107, 2.446], [1.021, 0.816, 4.455], [8.695, 1.706, 3.433]]}}, "structure_relaxed_by_dft": {"cubic_cell_side_angstrom": 10.497, "positions_angstrom": {"Al": [[4.405, 0.299, 1.014], [7.329, 9.123, 0.431], [4.914, 6.195, 5.83], [1.859, 1.505, 2.89], [7.888, 9.485, 7.048], [2.028, 1.052, 5.951]], "Hf": [[6.037, 3.625, 6.1], [4.496, 0.929, 3.995], [6.578, 8.508, 3.868], [3.344, 3.558, 8.032], [0.874, 4.106, 6.078], [8.736, 4.159, 7.541], [2.322, 4.544, 2.609], [0.845, 8.965, 7.805], [4.577, 9.009, 6.423], [5.871, 1.11, 8.971], [9.164, 7.303, 2.336], [4.655, 3.192, 0.793], [3.544, 8.598, 9.329], [0.01, 9.566, 4.38], [1.434, 5.582, 9.481], [5.491, 6.021, 9.206], [1.699, 6.976, 4.746], [3.491, 8.414, 2.676], [9.531, 1.173, 8.11], [8.756, 6.608, 5.472], [7.369, 1.396, 1.738], [9.262, 3.701, 2.997], [0.797, 2.674, 0.499], [6.08, 5.404, 2.737], [7.648, 1.07, 5.022], [8.918, 7.08, 9.091], [10.481, 9.902, 0.414], [8.012, 4.176, 0.113]], "O": [[4.974, 7.562, 8.05], [4.857, 5.034, 7.218], [0.127, 1.212, 9.744], [1.953, 4.934, 4.595], [8.426, 2.779, 8.98], [2.707, 2.757, 1.395], [8.516, 10.481, 0.749], [4.835, 10.036, 8.334], [0.4, 8.199, 5.914], [9.562, 7.864, 0.375], [9.22, 2.778, 1.032], [3.52, 7.209, 5.59], [4.416, 4.293, 9.622], [8.967, 5.343, 1.66], [2.354, 2.693, 6.49], [2.082, 5.096, 7.504], [5.893, 2.137, 4.787], [1.813, 3.449, 9.362], [7.387, 5.337, 8.81], [1.901, 8.826, 3.965], [1.257, 4.929, 0.903], [7.42, 8.284, 1.975], [9.084, 0.039, 6.109], [0.892, 0.86, 1.536], [2.448, 6.662, 2.79], [6.558, 2.557, 0.075], [3.242, 0.13, 2.445], [6.125, 10.451, 0.397], [7.175, 3.596, 2.434], [7.094, 7.817, 9.766], [6.05, 7.516, 5.611], [4.286, 4.562, 2.233], [10.273, 6.612, 3.955], [6.76, 0.079, 3.349], [4.058, 9.009, 0.78], [8.604, 8.553, 4.438], [3.614, 0.301, 5.806], [0.924, 0.396, 7.166], [1.666, 9.277, 9.807], [0.722, 3.126, 2.738], [5.147, 2.476, 7.616], [3.214, 6.645, 9.774], [6.25, 5.317, 0.635], [7.759, 2.558, 6.443], [6.537, 9.937, 5.923], [4.136, 1.451, 10.151], [7.482, 5.111, 6.207], [7.626, 6.376, 3.712], [8.376, 7.792, 7.181], [5.185, 7.248, 2.824], [3.093, 2.307, 3.917], [7.563, 0.276, 8.245], [5.32, 4.917, 4.653], [4.65, 9.29, 4.152], [9.688, 4.071, 4.855], [10.283, 2.851, 7.21], [9.637, 9.517, 8.797], [10.036, 5.599, 6.772], [0.466, 7.154, 8.685], [9.692, 5.095, 9.462], [5.238, 1.616, 2.07], [2.775, 8.782, 7.448], [10.294, 9.093, 2.432], [1.025, 0.833, 4.446], [8.683, 1.716, 3.43]]}}, "run_times": ["melt and quench on the learned potential PET-MAD-S 1.6, 6 runs (96 to 104 atoms): 3,238 to 9,272 s each on 4 vCPUs (AMD EPYC, Intel Xeon).", "r²SCAN+rVV10 relaxation in VASP, 6 runs (96 to 104 atoms): 256 to 427 s each on 16 vCPUs (AMD EPYC, Intel Xeon).", "r²SCAN response to a field in VASP, 4 runs (96 to 104 atoms): 739 to 1,444 s each on 16 vCPUs (AMD EPYC, Intel Xeon).", "r²SCAN+rVV10 force constants in VASP, 4 runs (96 to 104 atoms): 453 to 1,129 s each on 16 vCPUs (AMD EPYC, Intel Xeon).", "r²SCAN+rVV10 elastic constants in VASP, 6 runs (96 to 104 atoms): 698 to 1,282 s each on 16 vCPUs (AMD EPYC, Intel Xeon).", "HSE06 levels in VASP, 4 runs (96 to 104 atoms): 159 to 341 s each on 16 vCPUs (AMD EPYC, Intel Xeon).", "r²SCAN optical spectrum in VASP, 4 runs (96 to 104 atoms): 460 to 995 s each on 16 vCPUs (AMD EPYC, Intel Xeon)."]}